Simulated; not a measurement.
{"title": "A matched pair for the selective deposition of W: WOCl₄, with SiMe₃(NMe₂) as the inhibitor, on TiN(100) and on Al₂O₃", "precursor": "WOCl₄ [tetrachlorooxotungsten]", "inhibitor": "SiMe₃(NMe₂) [(dimethylamino)trimethylsilane]", "co-reactant": "H₂ [hydrogen]", "series": ["Selective deposition: each precursor, after SiMe₃(NMe₂) [(dimethylamino)trimethylsilane], on two surfaces. The first is bare TiN(100), and the second is amorphous Al₂O₃ with 7.2 OH per nm²"], "method": "Plane-wave PAW DFT, on periodic slabs. Learned potentials quenched any glass and proposed the poses and paths, and r²SCAN+rVV10 refined the lowest, so it gives the structures, bond lengths and charges. The other functionals' energies are single points on those structures, with hybrids only where the slab has a gap. A lower pose or path may exist, and only a few sorts of first reaction were searched. On a layer those were up to three sorts at what is left of the surface, and one attack on the inhibitor.", "known_errors": "Such calculations failed our test of whether they predict a measured selectivity. A kinetic rule, which we fixed beforehand, turned their energies into a call of growth on one surface, on the other, or with no selectivity. It was right for 22 of 50 published cases (44%), where always saying “no selectivity” is right for 25. Of the 25 selective cases it got 6 and had 3 backwards, and it called 9 of the other 25 selective. Where all the functionals agreed it was right for 19 of 38. On 24 further cases it got 11, as does that same guess. This tests the slabs, the energies and that rule together, and says nothing of any one energy's accuracy. The simpler comparisons of rates that are given here weren't tested themselves, and neither they nor the methods' agreement should be read as a forecast of whether or where a film grows. Each surface is one small, ideal patch, which is taken to stay as it is. A rate is that of the most reactive site that was found, however scarce, so a face with few such sites can seem as reactive as one with many. Steps, grain boundaries, dirt, later reactions, the precursor's decomposition in the gas and the growth of nuclei are left out, so a ratio of first steps' rates isn't a film's selectivity. This method's transition states missed our check against measurements: r²SCAN+rVV10 put 18 of 19, mostly of small molecules on silicon and metals, lower against the gas than experiments do, and was off by 0.38 eV on average (76% of their mean size, or 3.7 decades in a rate at 250 °C), and rev-vdW-DF2 by 0.30 eV (59%). A second check judged r²SCAN+rVV10's mean errors by pass marks that we fixed beforehand. Its measurements are mostly of small molecules, and its desorptions mostly of weakly bound ones, near 200 K. The 55 free-energy barriers to desorption from metals were 22% off, mostly too high, which passes, but is no better than guessing one value for all (rev-vdW-DF2 was 30% off, mostly too low, and misses). Without Au and Ag r²SCAN+rVV10's error is 32%, which would miss. The 31 on bare oxides and graphite were 18% off, which passes (rev-vdW-DF2 was 29% off, and misses). The 20 prefactors of desorption were 1.5 decades off, mostly too high, which only just passes, but is no better than guessing one value for all. The 16 free-energy barriers to a first reaction on metals were 26% off, mostly too low, which misses (rev-vdW-DF2 was 26% off, mostly too low, and misses). The 14 free-energy barriers to a layer's decomposition on metals were 51% off, mostly too high, which misses, and is no better than guessing one value for all (rev-vdW-DF2 was 50% off, and misses). The worst was four times too high, in a perfect layer that left its fragments no free site, and 3 more layers gave no value. The 10 chances that a precursor reacts at a collision were 4.2 decades off, too high in 8, which misses, and is no better than guessing one value for all (rev-vdW-DF2 was 4.0 decades off, too high in 8, and misses). About half of those references are our estimates from the dose that saturates a face, whereas the calculation is for its best site. The 12 chances that H₂ or CH₄ reacts at a collision with a metal were 1.6 decades off, too high in 12, which passes (rev-vdW-DF2 was 1.0 decades off, too high in 10, and passes). The 43 full layers' densities were 27% off, which misses. On metals the outcome was right for 42 of 43 molecules that react on heating, and 18 of 27 that leave whole, which misses. Another 5 of its slowest cases hadn't ended. No rate was checked for a precursor of Mo, Ru or Hf, on a native oxide, or for any precursor on a layer. The Al₂O₃ slab isn't in its lowest form. The values here count from the slab as it was prepared, unless they say otherwise.", "definitions": "Energies are electronic ones, in eV, with no zero-point term. A binding energy, a top and a reaction energy count from the surface and the molecule apart, and are negative where they lie lower. A reaction's top is its highest saddle, or what stands in for one, and its products may lie higher still. Its barrier is that top above the whole molecule's bound state, as it's given. No barrier was searched between that state and the gas or a path's start, so the desorption barrier is taken as the binding's size. A reaction's values are those of the site where its path was followed, and its product may lie lower at another. A table of the fastest reaction's rates takes each method's own fastest at each temperature. But on a layer each reaction's way in from the gas was followed too, and gives the top where it's the harder step. A layer's loss counts from the intact layer, with any co-reactant apart. It's that of one of the better-held molecules, so a weaker one may go sooner, and the last ones later. A method that has no value for it is given r²SCAN+rVV10's in the fates. Those and the uptakes are a freshly dosed layer's, before any co-reactant. A star marks what is bound to the surface, and ·H a molecule or ligand that has taken up a hydrogen.", "rates": {"about": "Rates are by transition-state theory, from each named method's energies on r²SCAN+rVV10's structures, with a value for each temperature. The spread is the range of the methods' logarithms. rev-vdW-DF2 and optB88-vdW are close kin, so their agreement shows little. Gases are ideal, with their translation, rigid rotation, symmetry number and spin. Calculated vibrations are r²SCAN+rVV10's harmonic ones, of the whole molecule and of the surface's light atoms that it engages. A small imaginary one counts as real, and any under 50 cm⁻¹ is raised to that. Vibrations from the clean face are r²SCAN+rVV10's harmonic ones for the same sort of state without the inhibitor, so they leave out any entropy that crowding takes. Estimated vibrations come from a rule of ours, which turns a gas's rigid motions into soft vibrations and is fitted to calculated ones, so their prefactors are only typical ones. On 919 calculated states, most of them outside that fit, it misses the free energy's thermal part by 12% on average (about 13-fold in a rate at 280 °C), and by far more with bulky ligands, so it's shifted to match a like calculated state where there is one. Every site is taken to cover 0.2 nm², to match the calculated one, to ignore its neighbours and to trap each molecule that strikes it while it's empty. Desorption follows from that by detailed balance. “At once” marks a constant over kT/h, about 10¹³ s⁻¹, where this theory fails and no spread is given. A reaction's rate is how fast an unreacted site is converted for good, if that were its only reaction. A product can fall back until its by-product leaves, or until a further step uses it up, which is assumed to take a second. Only the time that a site spends unreacted is counted, so a rate can exceed that step's. A layer's group that leaves as a molecule counts as lost only once it's in the gas. An H atom that splits off an arriving molecule on a metal is assumed not to return. The rate includes the wait for a molecule, so it can't exceed the collisions, and methods that all reach that limit may still differ on the barrier. Tunnelling, other conformers and a weakly bound molecule's free gliding are left out, so the spread isn't the whole error. These are single steps on an ideal face, and not rates of growth.", "celsius": [250, 400, 550], "pressures_Pa": {"precursor": 10, "inhibitor": 100, "co-reactant": 100}}, "surfaces": {"TiN(100)": {"is": "bare TiN(100)", "work_function_eV": {"r²SCAN+rVV10": 2.79}}, "Al₂O₃": {"is": "amorphous Al₂O₃ with 7.2 OH per nm²", "note": "This is one patch of 1.1 nm² of one glass, whose sites differ from each other and from other patches'.", "slab's_band_edges_from_the_vacuum_eV": {"r²SCAN+rVV10": {"highest_filled": -6.72, "lowest_empty": -2.14}, "HSE06-D3(BJ)": {"highest_filled": -7.6, "lowest_empty": -1.92}}}}, "precursor_on_the_clean_surfaces": {"TiN(100)": {"whole_molecule": {"held_by": "1 bond between its O and the face's Ti, 1 bond between its W and the face's N and 3 bonds between its Cl and the face's Ti", "shortest_distances_Å": {"its O to the face's Ti": 2.01, "its W to the face's N": 2.14, "its Cl to the face's Ti": 2.42}, "its_most_stretched_bond": "W–Cl, by 12%", "bader_charge_of_the_bound_molecule_e": -1.3, "binding_energy_eV": {"r²SCAN+rVV10": -5.09, "rev-vdW-DF2": -4.44, "optB88-vdW": -4.62, "spread": "0.65 eV (13%)"}, "vibrations": "calculated", "desorption": {"log10_prefactor_per_second_at_400_C": 18.3, "log10_rate_constant_per_second": {"r²SCAN+rVV10": [-29.5, -18.8, -12.1], "rev-vdW-DF2": [-23.2, -13.9, -8.1], "optB88-vdW": [-24.9, -15.3, -9.2], "spread": [6.3, 4.9, 4.0]}}}, "fastest_reaction_by_r²SCAN+rVV10_at_400_C": {"equation": "WOCl₄ → WOCl₃* + Cl*", "doubts": ["Some of these results are doubtful; see the notes after them."], "sort": "scission of its W–Cl bond", "lengths_at_its_top_Å": {"W–Cl, parting": 3.51}, "bader_charge_of_the_gas's_atoms_at_its_end_e": -1.72, "barrier_eV": {"r²SCAN+rVV10": 0.72, "rev-vdW-DF2": 0.72, "optB88-vdW": 0.69, "spread": "0.03 eV (4%)"}, "top_eV": {"r²SCAN+rVV10": -4.38, "rev-vdW-DF2": -3.72, "optB88-vdW": -3.93, "spread": "0.66 eV (15%)"}, "reaction_energy_eV": {"r²SCAN+rVV10": -5.16, "rev-vdW-DF2": -4.43, "optB88-vdW": -4.66, "spread": "0.73 eV (14%)"}, "vibrations": "calculated", "log10_prefactor_per_second_at_400_C": 12.8, "notes_on_the_results": {"doubts": ["By r²SCAN+rVV10 at 400 °C its product mostly falls back, so its rate rests on the assumed further step, and would be higher if that is quicker."]}}, "log10_rate_of_the_fastest_reaction_per_site_per_second": {"r²SCAN+rVV10": [0.9, 0.8, 0.7], "rev-vdW-DF2": [0.2, 0.2, 0.2], "optB88-vdW": [0.6, 0.6, 0.5], "spread": [0.7, 0.6, 0.5]}}, "Al₂O₃": {"cell": "1.11 nm², 111 atoms before the gas, 1×1 k-points and 540 eV", "doubts": ["Some of these results are doubtful; see the notes after them."], "whole_molecule": {"held_by": "1 bond between its W and the face's O, 2 hydrogen bonds between its Cl and the face's H and 1 hydrogen bond between its O and the face's H", "shortest_distances_Å": {"its W to the face's O": 2.02, "its Cl to the face's H": 2.09, "its O to the face's H": 2.17}, "its_most_stretched_bond": "W–Cl, by 12%", "bader_charge_of_the_bound_molecule_e": -0.21, "binding_energy_eV": {"r²SCAN+rVV10": -1.79, "rev-vdW-DF2": -1.46, "optB88-vdW": -1.69, "HSE06-D3(BJ)": -1.96, "ωB97M-V": -1.88, "spread": "0.50 eV (28%)"}, "vibrations": "calculated", "desorption": {"log10_prefactor_per_second_at_400_C": 17.8, "log10_rate_constant_per_second": {"r²SCAN+rVV10": [2.3, 5.7, 7.9], "rev-vdW-DF2": [5.4, 8.2, 9.9], "optB88-vdW": [3.2, 6.5, 8.5], "HSE06-D3(BJ)": [0.6, 4.5, 6.9], "ωB97M-V": [1.3, 5.0, 7.3], "spread": [4.8, 3.7, 3.0]}}}, "fastest_reaction_by_r²SCAN+rVV10_at_400_C": {"equation": "O–H* + WOCl₄ → O–WOCl₃* + HCl", "sort": "exchange of its Cl with the face's O–H", "lengths_at_its_top_Å": {"O–H, parting": 1.26, "H–Cl, forming": 1.52, "W–O, forming": 1.88}, "barrier_eV": {"r²SCAN+rVV10": 0.41, "rev-vdW-DF2": 0.37, "optB88-vdW": 0.39, "HSE06-D3(BJ)": 0.45, "ωB97M-V": 0.53, "spread": "0.16 eV (39%)"}, "top_eV": {"r²SCAN+rVV10": -1.37, "rev-vdW-DF2": -1.09, "optB88-vdW": -1.3, "HSE06-D3(BJ)": -1.5, "ωB97M-V": -1.36, "spread": "0.41 eV (30%)"}, "reaction_energy_with_the_by_product_in_the_gas_eV": {"r²SCAN+rVV10": -1.25, "rev-vdW-DF2": -1.05, "optB88-vdW": -1.2, "HSE06-D3(BJ)": -1.44, "ωB97M-V": -1.41, "spread": "0.39 eV (31%)"}, "desorption_barrier_of_the_by_product_eV": {"r²SCAN+rVV10": 0.52, "rev-vdW-DF2": 0.43, "optB88-vdW": 0.53, "HSE06-D3(BJ)": 0.53, "ωB97M-V": 0.55, "spread": "0.12 eV (23%)"}, "vibrations": "calculated", "log10_prefactor_per_second_at_400_C": 13.4}, "log10_rate_of_the_fastest_reaction_per_site_per_second": {"r²SCAN+rVV10": [4.1, 4.0, 4.0], "rev-vdW-DF2": [4.1, 4.0, 4.0], "optB88-vdW": [4.1, 4.0, 4.0], "HSE06-D3(BJ)": [4.1, 4.0, 4.0], "ωB97M-V": [4.1, 4.0, 4.0], "spread": [0.0, 0.0, 0.0]}, "other_reactions": [{"equation": "WOCl₄ → WOCl₃* + Cl*, with one of the face's O pulled off it and onto the W in the product's settled form", "doubts": ["Some of these results are doubtful; see the notes after them."], "r²SCAN+rVV10": {"reaction_energy_eV": -2.26}, "notes_on_the_results": {"doubts": ["At 400 °C its product mostly falls back.", "Its reaction energy is that of a lower form of the product, to which no way was calculated."]}}], "notes_on_the_results": {"doubts": ["One of the face's protons moved to, or well towards, another atom under the bound molecule. The binding includes that, and no barrier to it was searched for."]}}}, "inhibitor_on_the_clean_surfaces": {"TiN(100)": {"whole_molecule": {"held_by": "1 bond between its N and the face's Ti", "shortest_distances_Å": {"its N to the face's Ti": 2.53}, "its_most_stretched_bond": "Si–N, by 3%", "bader_charge_of_the_bound_molecule_e": -0.07, "binding_energy_eV": {"r²SCAN+rVV10": -1.21, "rev-vdW-DF2": -0.98, "optB88-vdW": -1.16, "spread": "0.23 eV (19%)"}, "vibrations": "calculated", "desorption": {"log10_prefactor_per_second_at_400_C": 19.1, "log10_rate_constant_per_second": {"r²SCAN+rVV10": [8.7, 11.0, 12.5], "rev-vdW-DF2": [10.9, 12.7, "at once"], "optB88-vdW": [9.2, 11.4, 12.8], "spread": [2.2, 1.7, null]}}}, "fastest_reaction_by_r²SCAN+rVV10_at_400_C": {"equation": "SiMe₃(NMe₂) → C₅H₁₄NSi* + H*, by C–H scission, on the face's metal atoms", "doubts": ["Some of these results are doubtful; see the notes after them."], "sort": "scission of one of its C–H bonds on the face's metal atoms", "lengths_at_its_top_Å": {"C–H, parting": 1.67}, "bader_charge_of_the_gas's_atoms_at_its_end_e": -1.1, "barrier_eV": {"r²SCAN+rVV10": 1.55, "rev-vdW-DF2": 1.55, "optB88-vdW": 1.56, "spread": "0.01 eV (1%)"}, "top_eV": {"r²SCAN+rVV10": 0.33, "rev-vdW-DF2": 0.57, "optB88-vdW": 0.41, "spread": "0.24 eV (73%)"}, "vibrations": "calculated", "log10_prefactor_per_second_at_400_C": 12.4, "notes_on_the_results": {"doubts": ["By r²SCAN+rVV10 at 400 °C its H could return within a second, so its rate holds only if that H is carried off."]}}, "log10_rate_of_the_fastest_reaction_per_site_per_second": {"r²SCAN+rVV10": [-4.5, -3.9, -3.4], "rev-vdW-DF2": [-6.7, -5.6, -4.9], "optB88-vdW": [-5.1, -4.4, -3.9], "spread": [2.2, 1.7, 1.5]}, "other_reactions": [{"equation": "SiMe₃(NMe₂) → C₅H₁₄NSi* + H*, by C–H scission, with the H going to the face's N", "r²SCAN+rVV10": {"top_eV": -0.11}, "notes_on_the_results": {"doubts": ["At 400 °C its product mostly falls back."]}}, {"equation": "SiMe₃(NMe₂) → SiMe₃* + NMe₂*", "r²SCAN+rVV10": {"top_eV": 0.04}, "notes_on_the_results": {"doubts": ["At 400 °C its product mostly falls back."]}}]}, "Al₂O₃": {"cell": "1.11 nm², 111 atoms before the gas, 1×1 k-points and 540 eV", "whole_molecule": {"held_by": "1 bond between its N and the face's Al", "shortest_distances_Å": {"its N to the face's Al": 2.11}, "its_most_stretched_bond": "Si–N, by 6%", "bader_charge_of_the_bound_molecule_e": 0.01, "binding_energy_eV": {"r²SCAN+rVV10": -1.18, "rev-vdW-DF2": -1.04, "optB88-vdW": -1.27, "HSE06-D3(BJ)": -1.15, "ωB97M-V": -1.3, "spread": "0.26 eV (22%)"}, "vibrations": "calculated", "desorption": {"log10_prefactor_per_second_at_400_C": 19.9, "log10_rate_constant_per_second": {"r²SCAN+rVV10": [10.2, 12.4, "at once"], "rev-vdW-DF2": [11.6, "at once", "at once"], "optB88-vdW": [9.4, 11.7, 13.2], "HSE06-D3(BJ)": [10.5, 12.6, "at once"], "ωB97M-V": [9.1, 11.5, 13.0], "spread": [2.5, null, null]}}}, "fastest_reaction_by_r²SCAN+rVV10_at_400_C": {"equation": "O–H* + SiMe₃(NMe₂) → O–SiMe₃* + HNMe₂", "doubts": ["Some of these results are doubtful; see the notes after them."], "sort": "exchange of its NMe₂ with the face's O–H", "lengths_at_its_top_Å": {"O–H, parting": 1.99, "H–N, forming": 1.04, "Si–O, forming": 2.71}, "barrier_eV": {"r²SCAN+rVV10": 0.79, "rev-vdW-DF2": 0.74, "optB88-vdW": 0.76, "HSE06-D3(BJ)": 0.78, "ωB97M-V": 0.87, "spread": "0.13 eV (16%)"}, "top_eV": {"r²SCAN+rVV10": -0.39, "rev-vdW-DF2": -0.3, "optB88-vdW": -0.51, "HSE06-D3(BJ)": -0.37, "ωB97M-V": -0.43, "spread": "0.21 eV (54%)"}, "reaction_energy_with_the_by_product_in_the_gas_eV": {"r²SCAN+rVV10": -1.04, "rev-vdW-DF2": -0.95, "optB88-vdW": -1.1, "HSE06-D3(BJ)": -1.12, "ωB97M-V": -1.07, "spread": "0.17 eV (16%)"}, "desorption_barrier_of_the_by_product_eV": {"r²SCAN+rVV10": 0.86, "rev-vdW-DF2": 0.82, "optB88-vdW": 0.94, "HSE06-D3(BJ)": 0.86, "ωB97M-V": 0.81, "spread": "0.13 eV (15%)"}, "vibrations": "calculated", "log10_prefactor_per_second_at_400_C": 13.1, "notes_on_the_results": {"doubts": ["Its saddle is very loose, or another motion's."]}}, "log10_rate_of_the_fastest_reaction_per_site_per_second": {"r²SCAN+rVV10": [0.5, 0.0, -0.3], "rev-vdW-DF2": [-0.4, -0.7, -0.9], "optB88-vdW": [1.6, 0.9, 0.4], "HSE06-D3(BJ)": [0.3, -0.2, -0.5], "ωB97M-V": [0.9, 0.3, -0.1], "spread": [2.0, 1.6, 1.3]}, "other_reactions": [{"equation": "SiMe₃(NMe₂) → SiMe₃* + NMe₂*", "r²SCAN+rVV10": {"top_eV": 0.2}, "notes_on_the_results": {"doubts": ["At 400 °C its product mostly falls back."]}}]}}, "inhibitor_layers": {"TiN(100)": {"form": "a layer of SiC₅H₁₄N from SiMe₃(NMe₂), held by C–Ti and N–Ti bonds (SiMe₃(NMe₂) → SiC₅H₁₄N* + ½ H₂)", "doubts": ["Some of these results are doubtful; see the notes after them."], "molecules_in_the_cell": 4, "molecules_per_nm2": 2.2, "height_Å": 5.5, "bonds_to_the_face": {"C–Ti": {"for_each_molecule": 1.0, "mean_Å": 2.22}, "N–Ti": {"for_each_molecule": 1.0, "mean_Å": 2.41}}, "share_of_the_face_hidden_from_above": 0.92, "widest_opening_from_above_Å": 1.5, "widest_opening_with_one_missing_Å": 5.3, "energy_of_adding_the_first_eV": {"r²SCAN+rVV10": -0.99, "rev-vdW-DF2": -0.67, "optB88-vdW": -0.88, "spread": "0.32 eV (32%)"}, "notes_on_the_results": {"doubts": ["By r²SCAN+rVV10 this form wouldn't be taken up in 100 s at 100 Pa and then stay for a second, between 100 and 300 °C, so the layer may not form.", "The program warned of the cell with 1 molecule (density in vacuum).", "The program warned of the cell with 2 molecules (density in vacuum).", "The program warned of the cell with 3 molecules (density in vacuum).", "The program warned of the cell with 4 molecules (density in vacuum).", "The program warned of the cell with 5 molecules (density in vacuum).", "The program warned of the layer with a hole (density in vacuum)."]}}, "Al₂O₃": {"form": "a layer of SiC₃H₉ from SiMe₃(NMe₂), held by Si–O bonds, in place of some of the face's H (SiMe₃(NMe₂) + H* → SiC₃H₉* + C₂H₇N)", "molecules_in_the_cell": 3, "molecules_per_nm2": 2.7, "height_Å": 3.8, "bonds_to_the_face": {"Si–O": {"for_each_molecule": 1.0, "mean_Å": 1.63}}, "share_of_the_face_hidden_from_above": 0.8, "widest_opening_from_above_Å": 3.7, "widest_opening_with_one_missing_Å": 4.5, "face's_protons_left_in_the_cell": {"O–H": 5}, "energy_of_adding_the_first_eV": {"r²SCAN+rVV10": -1.11, "rev-vdW-DF2": -0.98, "optB88-vdW": -1.13, "HSE06-D3(BJ)": -1.21, "ωB97M-V": -1.12, "spread": "0.23 eV (21%)"}, "loss_by_heat": {"equation": "C₃H₉OSi* + H* → C₃H₁₀OSi", "top_eV": {"r²SCAN+rVV10": 0.56, "rev-vdW-DF2": 0.49, "optB88-vdW": 0.5, "HSE06-D3(BJ)": 0.61, "ωB97M-V": 0.6, "spread": "0.12 eV (21%)"}, "reaction_energy_with_the_by_product_in_the_gas_eV": {"r²SCAN+rVV10": 1.61, "rev-vdW-DF2": 1.56, "optB88-vdW": 1.82, "HSE06-D3(BJ)": 1.65, "ωB97M-V": 1.65, "spread": "0.26 eV (16%)"}, "vibrations": "calculated", "log10_rate_per_molecule_per_second": {"r²SCAN+rVV10": [4.3, 7.5, 9.4], "rev-vdW-DF2": [4.7, 7.9, 9.7], "optB88-vdW": [2.3, 6.0, 8.3], "HSE06-D3(BJ)": [3.9, 7.2, 9.1], "ωB97M-V": [3.8, 7.2, 9.2], "spread": [2.4, 1.9, 1.4]}}, "loss_by_H₂": {"equation": "C₃H₉OSi* + H₂ → C₃H₁₀OSi + H*", "top_eV": {"r²SCAN+rVV10": 1.91, "rev-vdW-DF2": 1.88, "optB88-vdW": 1.98, "HSE06-D3(BJ)": 1.87, "ωB97M-V": 2.05, "spread": "0.18 eV (9%)"}, "reaction_energy_with_the_by_product_in_the_gas_eV": {"r²SCAN+rVV10": 2.01, "rev-vdW-DF2": 1.84, "optB88-vdW": 2.13, "HSE06-D3(BJ)": 1.99, "ωB97M-V": 2.03, "spread": "0.29 eV (14%)"}, "vibrations": "calculated", "log10_rate_per_molecule_per_second": {"r²SCAN+rVV10": [-15.1, -11.0, -8.3], "rev-vdW-DF2": [-14.9, -10.7, -8.1], "optB88-vdW": [-15.8, -11.5, -8.7], "HSE06-D3(BJ)": [-14.8, -10.7, -8.1], "ωB97M-V": [-16.5, -12.0, -9.2], "spread": [1.7, 1.3, 1.1]}}}}, "precursor_on_a_full_layer": {"TiN(100)": "It wasn't calculated, since this layer isn't shown to stay at any of these temperatures, by any of the methods.", "Al₂O₃": {"note": "These take the layer as given, though r²SCAN+rVV10 doesn't show it to stay at 250 or 400 or 550 °C.", "cell": "1.11 nm², with 147 atoms in the slab and its layer, 1×1 k-points and a cutoff of 540 eV", "not_searched": ["The products of scission of its W–Cl bond didn't keep their bonds as DFT relaxed them."], "whole_molecule": {"held_by": "hydrogen bonding of its Cl to the face's H", "shortest_distances_Å": {"its Cl to the face's H": 2.33}, "height_of_its_W_above_the_undisturbed_layer's_highest_heavy_atom_Å": 0.3, "bader_charge_of_the_bound_molecule_e": -0.03, "binding_energy_eV": {"r²SCAN+rVV10": -0.7, "rev-vdW-DF2": -0.57, "optB88-vdW": -0.88, "HSE06-D3(BJ)": -0.88, "spread": "0.31 eV (44%)"}, "vibrations": "estimated", "desorption": {"log10_prefactor_per_second_at_400_C": 16.7, "log10_rate_constant_per_second": {"r²SCAN+rVV10": [11.3, 12.6, "at once"], "rev-vdW-DF2": [12.6, "at once", "at once"], "optB88-vdW": [9.6, 11.2, 12.2], "HSE06-D3(BJ)": [9.6, 11.2, 12.2], "spread": [3.0, null, null]}}}, "fastest_reaction_by_r²SCAN+rVV10_at_400_C": {"equation": "O–H* + WOCl₄ → O–WOCl₃* + HCl", "doubts": ["Some of these results are doubtful; see the notes after them."], "sort": "exchange of its Cl with the face's O–H", "lengths_at_its_top_Å": {"O–H, parting": 1.46, "H–Cl, forming": 1.41, "W–O, forming": 1.9}, "barrier_eV": {"r²SCAN+rVV10": 1.33, "rev-vdW-DF2": 1.32, "optB88-vdW": 1.29, "HSE06-D3(BJ)": 1.4, "spread": "0.11 eV (8%)"}, "top_eV": {"r²SCAN+rVV10": 0.63, "rev-vdW-DF2": 0.75, "optB88-vdW": 0.41, "HSE06-D3(BJ)": 0.51, "spread": "0.34 eV (54%)"}, "reaction_energy_with_the_by_product_in_the_gas_eV": {"r²SCAN+rVV10": 0.37, "rev-vdW-DF2": 0.48, "optB88-vdW": 0.18, "HSE06-D3(BJ)": 0.15, "spread": "0.33 eV (89%)"}, "desorption_barrier_of_the_by_product_eV": "The products lie under 0.1 eV higher apart than where the path ended, which may be a strained state.", "vibrations": "calculated and from the clean face and estimated", "log10_prefactor_per_second_at_400_C": 11.9, "notes_on_the_results": {"doubts": ["Other bonds changed too, or an inhibitor was pushed up, and the energies include that."]}}, "log10_rate_of_the_fastest_reaction_per_site_per_second": {"r²SCAN+rVV10": [-6.9, -5.6, -4.7], "rev-vdW-DF2": [-8.1, -6.5, -5.5], "optB88-vdW": [-4.8, -3.9, -3.4], "HSE06-D3(BJ)": [-5.7, -4.7, -4.0], "spread": [3.3, 2.6, 2.1]}, "other_reactions": [{"equation": "O–[C₃H₉Si]* + WOCl₄ → O–WCl₄(O[C₃H₉Si])*, where the inhibitor's group is in square brackets", "r²SCAN+rVV10": {"top_eV": 0.81, "reaction_energy_eV": -0.92}}]}}, "precursor_on_a_layer_with_one_molecule_missing": {"TiN(100)": "It wasn't calculated, since this layer isn't shown to stay at any of these temperatures, by any of the methods.", "Al₂O₃": {"note": "These take the layer as given, though r²SCAN+rVV10 doesn't show it to stay at 250 or 400 or 550 °C.", "cell": "1.11 nm², with 135 atoms in the slab and its layer, 1×1 k-points and a cutoff of 540 eV", "doubts": ["Some of these results are doubtful; see the notes after them."], "not_searched": ["The products of scission of its W–Cl bond didn't keep their bonds as DFT relaxed them."], "whole_molecule": {"held_by": "bonding of its W to the face's O and hydrogen bonding of its Cl to the face's H", "shortest_distances_Å": {"its Cl to the face's H": 2.39, "its W to the face's O": 2.08}, "height_of_its_W_above_the_undisturbed_layer's_highest_heavy_atom_Å": -1.6, "bader_charge_of_the_bound_molecule_e": -0.21, "binding_energy_eV": {"r²SCAN+rVV10": -1.34, "rev-vdW-DF2": -1.12, "optB88-vdW": -1.45, "HSE06-D3(BJ)": -1.53, "ωB97M-V": -1.44, "spread": "0.41 eV (31%)"}, "vibrations": "estimated", "desorption": {"log10_prefactor_per_second_at_400_C": 17.7, "log10_rate_constant_per_second": {"r²SCAN+rVV10": [4.8, 7.7, 9.5], "rev-vdW-DF2": [7.0, 9.4, 10.9], "optB88-vdW": [3.8, 6.9, 8.9], "HSE06-D3(BJ)": [3.0, 6.3, 8.4], "ωB97M-V": [3.9, 7.0, 8.9], "spread": [4.0, 3.1, 2.5]}}}, "fastest_reaction_by_r²SCAN+rVV10_at_400_C": {"equation": "O–H* + WOCl₄ → O–WOCl₃* + HCl", "sort": "exchange of its Cl with the face's O–H", "lengths_at_its_top_Å": {"O–H, parting": 1.32, "H–Cl, forming": 1.49, "W–O, forming": 1.9}, "barrier_eV": {"r²SCAN+rVV10": 0.54, "rev-vdW-DF2": 0.52, "optB88-vdW": 0.55, "HSE06-D3(BJ)": 0.56, "ωB97M-V": 0.62, "spread": "0.10 eV (19%)"}, "top_eV": {"r²SCAN+rVV10": -0.8, "rev-vdW-DF2": -0.6, "optB88-vdW": -0.9, "HSE06-D3(BJ)": -0.96, "ωB97M-V": -0.82, "spread": "0.36 eV (45%)"}, "reaction_energy_with_the_by_product_in_the_gas_eV": {"r²SCAN+rVV10": -1.2, "rev-vdW-DF2": -1.11, "optB88-vdW": -1.34, "HSE06-D3(BJ)": -1.48, "ωB97M-V": -1.37, "spread": "0.37 eV (31%)"}, "desorption_barrier_of_the_by_product_eV": {"r²SCAN+rVV10": 0.23, "rev-vdW-DF2": 0.21, "optB88-vdW": 0.27, "HSE06-D3(BJ)": 0.25, "ωB97M-V": 0.24, "spread": "0.06 eV (26%)"}, "vibrations": "calculated and from the clean face and estimated", "log10_prefactor_per_second_at_400_C": 13.2}, "log10_rate_of_the_fastest_reaction_per_site_per_second": {"r²SCAN+rVV10": [4.1, 4.0, 3.8], "rev-vdW-DF2": [4.1, 3.7, 3.1], "optB88-vdW": [4.1, 4.0, 4.0], "HSE06-D3(BJ)": [4.1, 4.0, 4.0], "ωB97M-V": [4.1, 4.0, 3.9], "spread": [0.0, 0.3, 0.9]}, "other_reactions": [{"equation": "O–[C₃H₉Si]* + WOCl₄ → O–WOCl₃* + [C₃H₉Si]Cl, where the inhibitor's group is in square brackets", "r²SCAN+rVV10": {"top_eV": 0.06, "reaction_energy_with_the_by_product_in_the_gas_eV": -0.79}}], "notes_on_the_results": {"doubts": ["D3's coefficients for W switch near these structures, by a step of about 0.09 eV for each such atom, so HSE06-D3(BJ)'s values are less sure."]}}}, "comparison": {"about": "These are calculated steps on ideal slabs, and no forecast of whether or where a film grows, even where the methods agree. A rule that we built on such steps called 22 of 50 published cases of selective deposition rightly (44%), where always saying “no selectivity” gets 25. What follows comes from the same states as the rates above. The precursor's uptake is how often an empty site gains it for at least a second. Where the bound molecule stays that long, every collision is assumed to count, less any that a calculated saddle before that state turns back. Otherwise it's the collisions times the chance of its likeliest reaction that leaves its central atom there. It has a range where a product can fall back or carry that atom off, or where the whole molecule, if it ignored its neighbours, would fill most sites but leaves within a second, as the further step that uses that state up takes a second or no time. Where r²SCAN+rVV10 has a by-product leave within that second, its calculated exit is the further step, and gives no range. By our own criterion the inhibitor stays where a lone molecule takes the layer's form within 100 s at 100 Pa, and then can't return to the gas within a second. A form that loses an H to a metal, or an acidic one to a bare metallic nitride's N or a metal's adsorbed O (whose hop to the metal is assumed), stays instead unless it's over 0.2 eV uphill in free energy, with that H adsorbed or gone as H₂ at 0.1 Pa, and always where we lack the H's energy. The layer is then taken to be complete, unless heat removes one of its molecules, or takes one over the top of a scission on a metal (other than a β hydrogen's), within a second, which may only thin it, and the precursor then has no rate. Nor has it where a form that wouldn't last crosses such a top, or loses one of two fragments other than H, sooner than it returns to the gas. Otherwise, where no form stays the surface is taken to be clean, though a few molecules may still break there, and where only another form does, whose layer wasn't calculated, the precursor has no rate. A layer is full by our own cut-off on what a further molecule gains, and a missing molecule's site is as it was before the inhibitor came. Further bonds, cross-links and reactions of a molecule's leftover ligands are left out, and only a few sorts of loss were searched. A form that has given off a by-product is assumed not to return, though on a hydroxylated oxide it might, by taking a neighbouring OH's proton.", "the_inhibitor's_fate": {"TiN(100)": {"r²SCAN+rVV10": ["reacts too slowly to stay", "reacts too slowly to stay", "reacts too slowly to stay"], "rev-vdW-DF2": ["reacts too slowly to stay", "doesn't stay", "doesn't stay"], "optB88-vdW": ["reacts too slowly to stay", "reacts too slowly to stay", "doesn't stay"]}, "Al₂O₃": {"r²SCAN+rVV10": ["thins or decomposes", "thins or decomposes", "thins or decomposes"], "rev-vdW-DF2": ["thins or decomposes", "thins or decomposes", "thins or decomposes"], "optB88-vdW": ["thins or decomposes", "thins or decomposes", "thins or decomposes"], "HSE06-D3(BJ)": ["thins or decomposes", "thins or decomposes", "thins or decomposes"], "ωB97M-V": ["thins or decomposes", "thins or decomposes", "thins or decomposes"]}}, "log10_of_the_precursor's_uptake_on_TiN(100)_over_that_on_Al₂O₃": {"without the inhibitor": {"r²SCAN+rVV10": [0.0, 0.0, 0.0], "rev-vdW-DF2": [0.0, 0.0, 0.0], "optB88-vdW": [0.0, 0.0, 0.0], "spread": [0.0, 0.0, 0.0]}}, "at_400_C": {"the inhibitor": "By r²SCAN+rVV10, on TiN(100) the inhibitor reacts too slowly to stay, and on Al₂O₃ it thins or decomposes. On TiN(100) the inhibitor would react in about 10^3.9 s, so a longer dose or a slightly lower barrier would leave some of it. On Al₂O₃ heat removes a better-held molecule of the layer in about 10^-8 s (C₃H₉OSi* + H* → C₃H₁₀OSi, +1.6 eV). What that leaves can differ from the calculated gap.", "without the inhibitor": "By r²SCAN+rVV10, on TiN(100) the precursor binds by 5.1 eV and stays, and is assumed to be taken up at every collision, which is an upper limit, as any barrier on its way in is left out. On Al₂O₃ the precursor is taken up by reacting (O–H* + WOCl₄ → O–WOCl₃* + HCl), at about 10^4 s⁻¹. Its calculated uptake is within tenfold on the two by all 3 methods. It's over 1 s⁻¹ on both by all 3 methods."}}, "run_times": {"about": "Measured hours of all the calculations that this pair draws on, most of which other records share. A card is a GPU.", "programs": ["dft", "dft", "PET-MAD-S 1.6.0", "simple-dftd3 1.7"], "r²SCAN+rVV10": {"core_hours": 821.18}, "rev-vdW-DF2": {"core_hours": 83.38}, "optB88-vdW": {"core_hours": 70.52}, "HSE06-D3(BJ)": {"core_hours": 48.52, "card_hours": 0.12}, "ωB97M-V": {"core_hours": 99.38, "card_hours": 0.19}, "searches, and other runs": {"core_hours": 592.6, "card_hours": 0.3}}}